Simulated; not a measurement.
{"formula": "CaNi(AsO4)(OH)", "space_group": "P2_12_12_1", "property": "dielectric response", "method": {"name": "r²SCAN+U (U = 2.4 eV on Ni) finite displacements for the vibrations and the Born charges, by forces and Berry phases, and HSE06 perturbation theory for the electronic permittivity, at 0 K, in its magnetic order", "program": "dft", "known_error": "In our tests of this method on magnetic insulators in which HSE06 gave a value, most of them with a U, the electronic permittivity was typically 5% from the measured one (12 crystals, whose mean errors reached 10%), and the static one typically 7% (15, many measured at room temperature, whose mean errors reached 21%), but no tested crystal was molecular or hydrogen-bonded."}, "notes": ["Perturbation theory here doesn't take r²SCAN with spin, so the electronic permittivity is HSE06's, on the same structure.", "Harmonic stretches of bonds to H lie several per cent above the real ones.", "Any group that turns in the real crystal, and would add to the static permittivity, is held here in one orientation.", "The indices and the reflectance, at normal incidence, hold well below the gap and above the vibrations, and the polarisability is by Clausius and Mossotti's relation. A single permittivity is a mean over directions, and the single index and the reflectance follow from the mean electronic permittivity. The principal indices are listed lowest first, and the birefringence is their spread.", "Tensors have x along a and y in the plane of a and b, and a Born tensor is that of the atom at its site's listed position, with a row for each direction of the field. An element's sites are numbered in the structure's order.", "The listed frequencies are harmonic, at Γ and transverse, with each degenerate set given once. Stability away from Γ wasn't calculated.", "The static permittivity is for a cell that keeps its shape, so it leaves out any part from a piezoelectric strain.", "The remaining notes are on the crystal's structure and ground state.", "In our tests on oxides of divalent Mn or Ni, the gap in r²SCAN with a U was mostly too narrow, by up to 1.8 eV.", "r²SCAN+U can choose the wrong magnetic order, or give one to a crystal that really has none."], "values": {"static_permittivity": 8.65, "electronic_permittivity": 3.23, "ionic_permittivity": 5.42, "refractive_index": 1.8, "principal_refractive_indices": [1.785, 1.788, 1.815], "birefringence": 0.03, "reflectance_below_the_gap": 0.081, "electronic_polarisability_Å3_per_formula_unit": 9.96, "static_permittivity_tensor": [[8.8, 0, 0], [0, 8.64, 0], [0, 0, 8.51]], "electronic_permittivity_tensor": [[3.2, 0, 0], [0, 3.19, 0], [0, 0, 3.29]], "born_charges_e": [{"site": "Ca", "mean": 2.5, "tensor": [[2.56, 0.04, -0.05], [0.13, 2.28, 0.05], [0.01, -0.16, 2.66]]}, {"site": "Ni", "mean": 2.09, "tensor": [[2.08, 0.18, -0.33], [-0.18, 2.04, -0.02], [-0.24, 0, 2.14]]}, {"site": "H", "mean": 0.6, "tensor": [[0.3, -0.09, 0.03], [-0.14, 1.0, -0.37], [0.06, -0.33, 0.51]]}, {"site": "As", "mean": 3.48, "tensor": [[3.34, 0.08, 0], [0.15, 3.48, 0.25], [-0.04, 0.18, 3.62]]}, {"site": "O1", "mean": -1.55, "tensor": [[-1.53, 0.02, -0.02], [0.05, -1.59, 0.04], [0, 0.03, -1.52]]}, {"site": "O2", "mean": -1.84, "tensor": [[-1.42, 0.07, -0.07], [0.07, -2.3, 0.67], [-0.04, 0.57, -1.81]]}, {"site": "O3", "mean": -1.76, "tensor": [[-1.39, -0.19, -0.01], [-0.26, -2.02, 0.45], [-0.01, 0.32, -1.86]]}, {"site": "O4", "mean": -1.76, "tensor": [[-2.03, -0.12, 0.45], [-0.11, -1.43, 0.18], [0.51, 0.18, -1.82]]}, {"site": "O5", "mean": -1.76, "tensor": [[-1.91, 0.06, -0.48], [0.1, -1.45, -0.08], [-0.57, -0.12, -1.92]]}], "infrared_active_frequencies_cm-1": [100, 114, 117, 121, 143, 148, 150, 152, 155, 168, 168, 179, 185, 186, 187, 201, 202, 202, 208, 211, 217, 217, 222, 224, 224, 230, 252, 262, 270, 276, 303, 328, 328, 332, 343, 345, 363, 368, 388, 389, 391, 399, 408, 418, 423, 427, 427, 454, 456, 459, 467, 476, 491, 501, 521, 536, 538, 758, 758, 778, 784, 786, 786, 794, 801, 816, 828, 833, 852, 932, 940, 942, 978, 979, 983, 3497, 3500, 3508], "permittivity_that_each_adds": [0.01, 0.03, 0.09, 0.06, 0.12, 0.02, 0.23, 0.1, 0.07, 0.17, 0.01, 0.01, 0.03, 0.09, 0.19, 0.23, 0.05, 0.03, 0.03, 0.19, 0.12, 0.27, 0.55, 0.0, 0.01, 0.01, 0.61, 0.02, 0.06, 0.13, 0.05, 0.0, 0.01, 0.0, 0.16, 0.03, 0.16, 0.0, 0.13, 0.0, 0.12, 0.07, 0.01, 0.2, 0.0, 0.0, 0.0, 0.18, 0.02, 0.06, 0.02, 0.0, 0.0, 0.0, 0.03, 0.0, 0.03, 0.16, 0.06, 0.1, 0.0, 0.0, 0.03, 0.06, 0.0, 0.03, 0.02, 0.03, 0.0, 0.01, 0.01, 0.01, 0.0, 0.0, 0.02, 0.0, 0.02, 0.0], "other_optical_frequencies_cm-1": [101, 121, 125, 140, 150, 154, 169, 180, 209, 216, 235, 320, 328, 349, 372, 404, 427, 449, 477, 521, 761, 780, 797, 819, 925, 986, 3502], "highest_polar_longitudinal_frequency_cm-1": 3528}, "measured": ["Measured: refractive index 1.77 (nickelaustinite, at 589 nm, least principal value, natural, contains some Cu, Zn, Fe, Mg, Co)."], "structure": {"cell": {"a": 5.914, "b": 7.431, "c": 8.917}, "sites": [["Ca", "4a", 0.0252, 0.1307, 0.1705], ["Ni", "4a", 0.2444, 0.2576, 0.504], ["H", "4a", 0.0134, 0.9894, 0.4794], ["As", "4a", 0.0168, 0.6174, 0.6823], ["O", "4a", 0.0029, 0.1025, 0.4246], ["O", "4a", 0.0102, 0.938, 0.937], ["O", "4a", 0.0891, 0.7861, 0.5645], ["O", "4a", 0.2322, 0.1461, 0.726], ["O", "4a", 0.2435, 0.6022, 0.7984]], "relaxed_in": "r²SCAN+U (U = 2.4 eV on Ni)", "starting_structure": "a calculated one from the Materials Project"}, "ground_state": {"method": "r²SCAN+U", "program": "dft", "energy_above_hull_meV_per_atom": 0, "magnetic_order": "antiferromagnetic"}, "notes_on_the_results": {"notes": ["Of the 5.42 that the ions add to the mean permittivity, 0.61 comes from the vibration at 252 cm⁻¹ (kinetic energy 43% Ni, 35% O and 15% As) and 0.55 from that at 222 cm⁻¹ (38% O, 31% Ca, 16% As and 14% Ni). The lowest vibration that adds 0.1 or more is at 143 cm⁻¹ (46% Ni, 32% Ca and 12% O), and adds 0.12. The polar vibrations' mean frequency, weighted by what each adds and taken over inverse squares, is 226 cm⁻¹.", "The lowest optical vibration's kinetic energy is 34% O, 26% Ca, 20% Ni and 20% As, and the highest one's 94% H.", "For comparison, the crystal was relaxed again and calculated wholly in PBEsol, with a U of 6.2 eV on Ni. Its volume there is 0.6% smaller. Its gap on the k-mesh is then 2.65 eV. That gives a mean electronic permittivity of 3.64 and a static one of 9.54, with the lowest vibration at 96 cm⁻¹. That relaxation, and any run in PBEsol with phonons or Berry phases, count in this record's times, but not in its values."]}, "run_times": {"this_property": ["r²SCAN+U finite-difference Γ-point phonons with their ground state (36 atoms, 24 k-points, spin-polarised): 29 min on 16 vCPUs (AMD EPYC).", "r²SCAN+U single point with Berry-phase polarisation, 55 runs (36 atoms, 36 k-points, spin-polarised): 22 to 41 s each on 16 vCPUs (AMD EPYC), summing to 29 min.", "HSE06 single point (36 atoms, 8 k-points, spin-polarised): 61 s on 16 vCPUs (AMD EPYC).", "HSE06 DFPT permittivity and Born charges with their ground state (36 atoms, 8 k-points, further k-points of its own for the field's response, spin-polarised): 7.0 min on 32 vCPUs (AMD EPYC).", "PBEsol+U single point (36 atoms, 24 k-points, spin-polarised): 40 s on 4 vCPUs (AMD EPYC).", "PBEsol+U single point (36 atoms, 120 k-points, spin-polarised): 50 s on 16 vCPUs (AMD EPYC).", "PBEsol+U relaxation (36 atoms, 24 k-points, spin-polarised, 6 steps): 26 s on 16 vCPUs (AMD EPYC).", "PBEsol+U single point with band energies, 2 runs (36 atoms, 120 k-points, spin-polarised): 63 s (bands at 36 k-points) and 92 s (bands at 67 k-points) on 16 vCPUs (AMD EPYC).", "PBEsol+U DFPT Γ-point phonons, permittivity and Born charges with their ground state (36 atoms, 54 k-points, further k-points of its own for the field's response, spin-polarised): 15 min on 16 vCPUs (AMD EPYC).", "Together these used 24 vCPU-hours."]}}